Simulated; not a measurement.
{"series": "Ni(CH3CH(CH3)NC(CH3)NC(CH3)CH3)(iPr-amd)* (iPr-amd is N,N'-diisopropylacetamidinate, C8H17N2), on the clean faces of conductors", "what_changes": "the face", "about": "These values are gathered from the members' own records, and the series may have further members that aren't given here. A pair of members is compared in the methods that have both. The methods disagree on it if two put it in opposite orders, each by more than any stated margin, and it's otherwise too close to tell if one is within that margin. Signs are counted likewise. A percentage is null where the mean size is within the margin. Agreement between methods doesn't show that they're right.", "quantities": [{"quantity": "the energy of Ni(solid) + 16 CH4(g) + 4 NH3(g) → Ni(CH3CH(CH3)NC(CH3)NC(CH3)CH3)(iPr-amd)* + 21.5 H2(g), in eV", "methods_and_checks": ["Plane-wave PAW DFT. rev-vdW-DF2 made the structures and vibrations, from starts that learned potentials proposed, and r²SCAN+rVV10, optB88-vdW and RPBE are single points on those structures. optB88-vdW is close kin to rev-vdW-DF2, so their agreement shows little, and RPBE has no dispersion, so it binds large fragments too weakly. A star marks what is adsorbed. Each fragment is alone in its cell on a clean face, where a film that grows is crowded and rough. Energies are electronic, with no zero-point energy unless they say so. Against 9 binding energies of H, O and small molecules on Ru, Rh and Ir, derived from measurements, the mean absolute error was 0.33 eV (29% of the mean size) in rev-vdW-DF2, 0.49 (43%) in r²SCAN+rVV10, 0.33 (29%) in optB88-vdW and 0.29 (25%) in RPBE. In rev-vdW-DF2, all of them were too strong. RPBE's error is mostly that of NH₃ and two alkanes, which it binds too weakly or not at all. In rev-vdW-DF2, 7 differences between them of over 0.2 eV (0.61 on average) were 25% off, and 100% had the right sign. So rev-vdW-DF2 missed our pass mark (0.2 eV and 25%, with differences under 50% off and 85% right in sign). Trends between faces are barely tested. No measured case had a halogen, a precursor or a large ligand, or was on Mo or a compound. In all 26 whole reactions that were checked against tabulated enthalpies (of metal halides, carbonyls and RuO₄), all four methods put the way from the gaseous precursor to the film too far uphill, by a mean 1.6 to 1.9 eV a molecule (47% to 57% of the mean size). Their spread doesn't show this error, and how it's shared among the steps is unknown."], "members": [{"member": "NiAl(100)", "rev-vdW-DF2": 9.68, "r²SCAN+rVV10": 11.43, "optB88-vdW": 9.14, "RPBE": 16.79}, {"member": "NiAl(110)", "note": "In DFT 2 of its 4 starts didn't stay whole, and the lowest of those became Ni(CH3CH(CH3)NC(CH3)NC(CH3)CH3)* + iPr-amd*, so this minimum may be a high and short-lived one, whose energy is no guide to how strongly the face binds it.", "rev-vdW-DF2": 12.59, "r²SCAN+rVV10": 14.37, "optB88-vdW": 12.09, "RPBE": 19.8}, {"member": "Ni₂Al₃(10-11)", "note": "In DFT 1 of its 4 starts didn't stay whole, and the lowest of those became Ni(CH3CH(CH3)NC(CH3)NC(CH3)CH3)* + iPr-amd*, so this minimum may be a high and short-lived one, whose energy is no guide to how strongly the face binds it.", "rev-vdW-DF2": 10.15, "r²SCAN+rVV10": 11.96, "optB88-vdW": 9.6, "RPBE": 16.72}, {"member": "δ-Ni₂Si(100)", "note": "In DFT 1 of its 4 starts didn't stay whole, and the lowest of those became Ni(CH3CH(CH3)NC(CH3)NC(CH3)CH3)* + iPr-amd*, so this minimum may be a high and short-lived one, whose energy is no guide to how strongly the face binds it.", "rev-vdW-DF2": 11.31, "r²SCAN+rVV10": 12.82, "optB88-vdW": 10.94, "RPBE": 18.52}], "agreement": {"margin": 0.05, "all methods but RPBE": {"on_each_member's_sign": {"agree": 4, "disagree": 0}, "on_each_pair's_order": {"agree": 6, "disagree": 0}}, "all methods": {"on_each_member's_sign": {"agree": 4, "disagree": 0}, "on_each_pair's_order": {"agree": 5, "disagree": 1}}, "r²SCAN+rVV10 against rev-vdW-DF2": {"on_each_member's_sign": {"agree": 4, "disagree": 0}, "on_each_pair's_order": {"agree": 6, "disagree": 0}, "mean_difference": 1.71, "mean_absolute_difference_as_percent_of_the_mean_size": 15.7, "mean_absolute_difference_in_changes_between_members_as_percent_of_their_mean_size": 9.4}, "optB88-vdW against rev-vdW-DF2": {"on_each_member's_sign": {"agree": 4, "disagree": 0}, "on_each_pair's_order": {"agree": 6, "disagree": 0}, "mean_difference": -0.49, "mean_absolute_difference_as_percent_of_the_mean_size": 4.5, "mean_absolute_difference_in_changes_between_members_as_percent_of_their_mean_size": 5.9}, "RPBE against rev-vdW-DF2": {"on_each_member's_sign": {"agree": 4, "disagree": 0}, "on_each_pair's_order": {"agree": 5, "disagree": 1}, "mean_difference": 7.02, "mean_absolute_difference_as_percent_of_the_mean_size": 64.3, "mean_absolute_difference_in_changes_between_members_as_percent_of_their_mean_size": 20.4}}}]}